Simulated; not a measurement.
{"series": "On HfF₄(100), one Hf atom takes one H after another", "what_changes": "their number", "about": "These values are gathered from the members' own records, and the series may have further members that aren't given here. A pair of members is compared in the methods that have both. The methods disagree on it if two put it in opposite orders, each by more than any stated margin, and it's otherwise too close to tell if one is within that margin. Signs are counted likewise. A percentage is null where the mean size is within the margin. Agreement between methods doesn't show that they're right.", "quantities": [{"quantity": "the energy to take up the last ligand from its acid, in eV", "methods_and_checks": ["A model of a step in thermal atomic layer etching. Materials and reagents are varied systematically, so this pair needn't be a known or workable etch. Each value is the energy of its equation's right side less the left, so a large positive one is a very unfavourable step. What isn't in square brackets is a gas. Each gas is the one written molecule, though some would condense or form dimers, as those of Al and Ga do strongly. Plane-wave PAW DFT, with no zero-point terms. Learned potentials proposed the structures, r²SCAN+rVV10 converged them, and any other method is a single point on those. RPBE has no dispersion term, so can put a state that dispersion binds, as it does a large adsorbed molecule, far too high. This sort missed our check against the temperatures at which chlorosilanes and TiCl₄ begin to etch fluoride powders, which tests only an order. Over 17 cases, the energy of an atom's whole removal from one flat face in r²SCAN+rVV10 put 28 of 38 like pairs (74%) in the measured order, where the mark was 75% and chance gives 50%. Those cases rest on seven slabs, and no other ligand or sort of surface was tested. With two or more ligands on the atom, one search alone can miss a far lower form. "], "members": [{"member": "1", "note": "[surface] + H₂ → [Hf with 1 H] + HF.", "r²SCAN+rVV10": 2.28, "HSE06-D3(BJ)": 2.04, "rev-vdW-DF2": 2.19, "RPBE": 2.02, "ωB97M-V": 2.13}, {"member": "2", "note": "[Hf with 1 H] + H₂ → [Hf with 2 H] + HF. With 2 H, a form with a ligand on a neighbouring atom may lie lower. With 2 H, 1 H lies under the surface, and no way there was calculated. So that state's energy isn't that of binding on top.", "r²SCAN+rVV10": 2.27, "HSE06-D3(BJ)": 1.98, "rev-vdW-DF2": 2.07, "RPBE": 1.78, "ωB97M-V": 2.17}, {"member": "3", "note": "[Hf with 2 H] + H₂ → [Hf with 3 H] + HF. With 2 H, a form with a ligand on a neighbouring atom may lie lower. With 2 H, 1 H lies under the surface, and no way there was calculated. So that state's energy isn't that of binding on top. With 3 H, a form with a ligand on a neighbouring atom may lie lower. With 3 H, 2 H lie under the surface, and no way there was calculated. So that state's energy isn't that of binding on top.", "r²SCAN+rVV10": 2.26, "HSE06-D3(BJ)": 1.97, "rev-vdW-DF2": 2.07, "RPBE": 1.79, "ωB97M-V": 2.17}, {"member": "4", "note": "[Hf with 3 H] + H₂ → [Hf with 4 H] + HF. With 3 H, a form with a ligand on a neighbouring atom may lie lower. With 3 H, 2 H lie under the surface, and no way there was calculated. So that state's energy isn't that of binding on top. With 4 H, a form with a ligand on a neighbouring atom may lie lower. With 4 H, 3 H lie under the surface, and no way there was calculated. So that state's energy isn't that of binding on top.", "r²SCAN+rVV10": 2.13, "HSE06-D3(BJ)": 1.9, "rev-vdW-DF2": 2.0, "RPBE": 1.88, "ωB97M-V": 2.09}], "agreement": {"margin": 0.03, "all methods but RPBE": {"on_each_member's_sign": {"agree": 4, "disagree": 0}, "on_each_pair's_order": {"agree": 3, "disagree": 2, "too_close_to_tell": 1}}, "all methods": {"on_each_member's_sign": {"agree": 4, "disagree": 0}, "on_each_pair's_order": {"agree": 1, "disagree": 4, "too_close_to_tell": 1}}, "HSE06-D3(BJ) against r²SCAN+rVV10": {"on_each_member's_sign": {"agree": 4, "disagree": 0}, "on_each_pair's_order": {"agree": 3, "disagree": 0, "too_close_to_tell": 3}, "mean_difference": -0.262, "mean_absolute_difference_as_percent_of_the_mean_size": 11.7, "mean_absolute_difference_in_changes_between_members_as_percent_of_their_mean_size": 50.0}, "rev-vdW-DF2 against r²SCAN+rVV10": {"on_each_member's_sign": {"agree": 4, "disagree": 0}, "on_each_pair's_order": {"agree": 3, "disagree": 0, "too_close_to_tell": 3}, "mean_difference": -0.152, "mean_absolute_difference_as_percent_of_the_mean_size": 6.8, "mean_absolute_difference_in_changes_between_members_as_percent_of_their_mean_size": 84.8}, "ωB97M-V against r²SCAN+rVV10": {"on_each_member's_sign": {"agree": 4, "disagree": 0}, "on_each_pair's_order": {"agree": 3, "disagree": 0, "too_close_to_tell": 3}, "mean_difference": -0.095, "mean_absolute_difference_as_percent_of_the_mean_size": 4.3, "mean_absolute_difference_in_changes_between_members_as_percent_of_their_mean_size": 73.9}, "RPBE against r²SCAN+rVV10": {"on_each_member's_sign": {"agree": 4, "disagree": 0}, "on_each_pair's_order": {"agree": 1, "disagree": 2, "too_close_to_tell": 3}, "mean_difference": -0.367, "mean_absolute_difference_as_percent_of_the_mean_size": 16.4, "mean_absolute_difference_in_changes_between_members_as_percent_of_their_mean_size": 202.2}}}, {"quantity": "the energy for the atom to leave with its ligands, in eV", "methods_and_checks": ["A model of a step in thermal atomic layer etching. Materials and reagents are varied systematically, so this pair needn't be a known or workable etch. Each value is the energy of its equation's right side less the left, so a large positive one is a very unfavourable step. What isn't in square brackets is a gas. Each gas is the one written molecule, though some would condense or form dimers, as those of Al and Ga do strongly. Plane-wave PAW DFT, with no zero-point terms. Learned potentials proposed the structures, r²SCAN+rVV10 converged them, and any other method is a single point on those. RPBE has no dispersion term, so can put a state that dispersion binds, as it does a large adsorbed molecule, far too high. This sort missed our check against the temperatures at which chlorosilanes and TiCl₄ begin to etch fluoride powders, which tests only an order. Over 17 cases, the energy of an atom's whole removal from one flat face in r²SCAN+rVV10 put 28 of 38 like pairs (74%) in the measured order, where the mark was 75% and chance gives 50%. Those cases rest on seven slabs, and no other ligand or sort of surface was tested. With two or more ligands on the atom, one search alone can miss a far lower form. "], "members": [{"member": "1", "note": "[Hf with 1 H] → [vacancy] + HfHF₃.", "r²SCAN+rVV10": 3.52, "HSE06-D3(BJ)": 3.14, "rev-vdW-DF2": 2.59, "ωB97M-V": 3.55}, {"member": "2", "note": "[Hf with 2 H] → [vacancy] + HfH₂F₂. With 2 H, a form with a ligand on a neighbouring atom may lie lower. With 2 H, 1 H lies under the surface, and no way there was calculated. So that state's energy isn't that of binding on top.", "r²SCAN+rVV10": 3.6, "HSE06-D3(BJ)": 3.31, "rev-vdW-DF2": 2.82, "RPBE": 1.16, "ωB97M-V": 3.57}, {"member": "3", "note": "[Hf with 3 H] → [vacancy] + HfH₃F. With 3 H, a form with a ligand on a neighbouring atom may lie lower. With 3 H, 2 H lie under the surface, and no way there was calculated. So that state's energy isn't that of binding on top.", "r²SCAN+rVV10": 3.83, "HSE06-D3(BJ)": 3.62, "rev-vdW-DF2": 3.2, "RPBE": 1.69, "ωB97M-V": 3.75}, {"member": "4", "note": "[Hf with 4 H] → [vacancy] + HfH₄. With 4 H, a form with a ligand on a neighbouring atom may lie lower. With 4 H, 3 H lie under the surface, and no way there was calculated. So that state's energy isn't that of binding on top.", "r²SCAN+rVV10": 4.33, "HSE06-D3(BJ)": 4.14, "rev-vdW-DF2": 3.78, "RPBE": 2.26, "ωB97M-V": 4.13}]}, {"quantity": "the energy of the whole removal from this site, in eV", "methods_and_checks": ["A model of a step in thermal atomic layer etching. Materials and reagents are varied systematically, so this pair needn't be a known or workable etch. Each value is the energy of its equation's right side less the left, so a large positive one is a very unfavourable step. What isn't in square brackets is a gas. Each gas is the one written molecule, though some would condense or form dimers, as those of Al and Ga do strongly. Plane-wave PAW DFT, with no zero-point terms. Learned potentials proposed the structures, r²SCAN+rVV10 converged them, and any other method is a single point on those. RPBE has no dispersion term, so can put a state that dispersion binds, as it does a large adsorbed molecule, far too high. This sort missed our check against the temperatures at which chlorosilanes and TiCl₄ begin to etch fluoride powders, which tests only an order. Over 17 cases, the energy of an atom's whole removal from one flat face in r²SCAN+rVV10 put 28 of 38 like pairs (74%) in the measured order, where the mark was 75% and chance gives 50%. Those cases rest on seven slabs, and no other ligand or sort of surface was tested. With two or more ligands on the atom, one search alone can miss a far lower form. "], "members": [{"member": "1", "note": "[surface] + H₂ → [vacancy] + HfHF₃ + HF.", "r²SCAN+rVV10": 5.8, "HSE06-D3(BJ)": 5.18, "rev-vdW-DF2": 4.77, "RPBE": 2.79, "ωB97M-V": 5.69}, {"member": "2", "note": "[surface] + 2 H₂ → [vacancy] + HfH₂F₂ + 2 HF.", "r²SCAN+rVV10": 8.15, "HSE06-D3(BJ)": 7.33, "rev-vdW-DF2": 7.07, "RPBE": 4.97, "ωB97M-V": 7.88}, {"member": "3", "note": "[surface] + 3 H₂ → [vacancy] + HfH₃F + 3 HF.", "r²SCAN+rVV10": 10.64, "HSE06-D3(BJ)": 9.62, "rev-vdW-DF2": 9.52, "RPBE": 7.29, "ωB97M-V": 10.22}, {"member": "4", "note": "[surface] + 4 H₂ → [vacancy] + HfH₄ + 4 HF.", "r²SCAN+rVV10": 13.27, "HSE06-D3(BJ)": 12.04, "rev-vdW-DF2": 12.1, "RPBE": 9.74, "ωB97M-V": 12.7}], "agreement": {"margin": 0.03, "all methods but RPBE": {"on_each_member's_sign": {"agree": 4, "disagree": 0}, "on_each_pair's_order": {"agree": 6, "disagree": 0}}, "all methods": {"on_each_member's_sign": {"agree": 4, "disagree": 0}, "on_each_pair's_order": {"agree": 6, "disagree": 0}}, "HSE06-D3(BJ) against r²SCAN+rVV10": {"on_each_member's_sign": {"agree": 4, "disagree": 0}, "on_each_pair's_order": {"agree": 6, "disagree": 0}, "mean_difference": -0.923, "mean_absolute_difference_as_percent_of_the_mean_size": 9.7, "mean_absolute_difference_in_changes_between_members_as_percent_of_their_mean_size": 8.2}, "rev-vdW-DF2 against r²SCAN+rVV10": {"on_each_member's_sign": {"agree": 4, "disagree": 0}, "on_each_pair's_order": {"agree": 6, "disagree": 0}, "mean_difference": -1.1, "mean_absolute_difference_as_percent_of_the_mean_size": 11.6, "mean_absolute_difference_in_changes_between_members_as_percent_of_their_mean_size": 1.8}, "ωB97M-V against r²SCAN+rVV10": {"on_each_member's_sign": {"agree": 4, "disagree": 0}, "on_each_pair's_order": {"agree": 6, "disagree": 0}, "mean_difference": -0.343, "mean_absolute_difference_as_percent_of_the_mean_size": 3.6, "mean_absolute_difference_in_changes_between_members_as_percent_of_their_mean_size": 6.1}, "RPBE against r²SCAN+rVV10": {"on_each_member's_sign": {"agree": 4, "disagree": 0}, "on_each_pair's_order": {"agree": 6, "disagree": 0}, "mean_difference": -3.27, "mean_absolute_difference_as_percent_of_the_mean_size": 34.5, "mean_absolute_difference_in_changes_between_members_as_percent_of_their_mean_size": 6.9}}}, {"quantity": "the energy of the whole removal from the bulk crystal, in eV", "methods_and_checks": ["A model of a step in thermal atomic layer etching. Materials and reagents are varied systematically, so this pair needn't be a known or workable etch. Each value is the energy of its equation's right side less the left, so a large positive one is a very unfavourable step. What isn't in square brackets is a gas. Each gas is the one written molecule, though some would condense or form dimers, as those of Al and Ga do strongly. Plane-wave PAW DFT, with no zero-point terms. Learned potentials proposed the structures, r²SCAN+rVV10 converged them, and any other method is a single point on those. RPBE has no dispersion term, so can put a state that dispersion binds, as it does a large adsorbed molecule, far too high. This sort missed our check against the temperatures at which chlorosilanes and TiCl₄ begin to etch fluoride powders, which tests only an order. Over 17 cases, the energy of an atom's whole removal from one flat face in r²SCAN+rVV10 put 28 of 38 like pairs (74%) in the measured order, where the mark was 75% and chance gives 50%. Those cases rest on seven slabs, and no other ligand or sort of surface was tested. With two or more ligands on the atom, one search alone can miss a far lower form. "], "members": [{"member": "1", "note": "[Hf's share of the crystal] + H₂ → HfHF₃ + HF.", "r²SCAN+rVV10": 4.88, "HSE06-D3(BJ)": 4.34, "rev-vdW-DF2": 4.06, "RPBE": 2.47, "ωB97M-V": 4.77}, {"member": "2", "note": "[Hf's share of the crystal] + 2 H₂ → HfH₂F₂ + 2 HF.", "r²SCAN+rVV10": 7.23, "HSE06-D3(BJ)": 6.48, "rev-vdW-DF2": 6.35, "RPBE": 4.65, "ωB97M-V": 6.97}, {"member": "3", "note": "[Hf's share of the crystal] + 3 H₂ → HfH₃F + 3 HF.", "r²SCAN+rVV10": 9.72, "HSE06-D3(BJ)": 8.77, "rev-vdW-DF2": 8.8, "RPBE": 6.97, "ωB97M-V": 9.31}, {"member": "4", "note": "[Hf's share of the crystal] + 4 H₂ → HfH₄ + 4 HF.", "r²SCAN+rVV10": 12.35, "HSE06-D3(BJ)": 11.19, "rev-vdW-DF2": 11.39, "RPBE": 9.42, "ωB97M-V": 11.78}], "agreement": {"margin": 0.03, "all methods but RPBE": {"on_each_member's_sign": {"agree": 4, "disagree": 0}, "on_each_pair's_order": {"agree": 6, "disagree": 0}}, "all methods": {"on_each_member's_sign": {"agree": 4, "disagree": 0}, "on_each_pair's_order": {"agree": 6, "disagree": 0}}, "HSE06-D3(BJ) against r²SCAN+rVV10": {"on_each_member's_sign": {"agree": 4, "disagree": 0}, "on_each_pair's_order": {"agree": 6, "disagree": 0}, "mean_difference": -0.85, "mean_absolute_difference_as_percent_of_the_mean_size": 9.9, "mean_absolute_difference_in_changes_between_members_as_percent_of_their_mean_size": 8.3}, "rev-vdW-DF2 against r²SCAN+rVV10": {"on_each_member's_sign": {"agree": 4, "disagree": 0}, "on_each_pair's_order": {"agree": 6, "disagree": 0}, "mean_difference": -0.895, "mean_absolute_difference_as_percent_of_the_mean_size": 10.5, "mean_absolute_difference_in_changes_between_members_as_percent_of_their_mean_size": 1.8}, "ωB97M-V against r²SCAN+rVV10": {"on_each_member's_sign": {"agree": 4, "disagree": 0}, "on_each_pair's_order": {"agree": 6, "disagree": 0}, "mean_difference": -0.338, "mean_absolute_difference_as_percent_of_the_mean_size": 3.9, "mean_absolute_difference_in_changes_between_members_as_percent_of_their_mean_size": 6.1}, "RPBE against r²SCAN+rVV10": {"on_each_member's_sign": {"agree": 4, "disagree": 0}, "on_each_pair's_order": {"agree": 6, "disagree": 0}, "mean_difference": -2.67, "mean_absolute_difference_as_percent_of_the_mean_size": 31.2, "mean_absolute_difference_in_changes_between_members_as_percent_of_their_mean_size": 6.9}}}, {"quantity": "the energy to take up the last ligand from another reagent, in eV", "methods_and_checks": ["A model of a step in thermal atomic layer etching. Materials and reagents are varied systematically, so this pair needn't be a known or workable etch. Each value is the energy of its equation's right side less the left, so a large positive one is a very unfavourable step. What isn't in square brackets is a gas. Each gas is the one written molecule, though some would condense or form dimers, as those of Al and Ga do strongly. Plane-wave PAW DFT, with no zero-point terms. Learned potentials proposed the structures, r²SCAN+rVV10 converged them, and any other method is a single point on those. RPBE has no dispersion term, so can put a state that dispersion binds, as it does a large adsorbed molecule, far too high. This sort missed our check against the temperatures at which chlorosilanes and TiCl₄ begin to etch fluoride powders, which tests only an order. Over 17 cases, the energy of an atom's whole removal from one flat face in r²SCAN+rVV10 put 28 of 38 like pairs (74%) in the measured order, where the mark was 75% and chance gives 50%. Those cases rest on seven slabs, and no other ligand or sort of surface was tested. With two or more ligands on the atom, one search alone can miss a far lower form. "], "members": [{"member": "1", "note": "[surface] + SiH₄ → [Hf with 1 H] + SiH₃F.", "r²SCAN+rVV10": 1.13, "HSE06-D3(BJ)": 1.04, "rev-vdW-DF2": 1.08, "RPBE": 1.05, "ωB97M-V": 1.03}, {"member": "2", "note": "[Hf with 1 H] + SiH₄ → [Hf with 2 H] + SiH₃F. With 2 H, a form with a ligand on a neighbouring atom may lie lower. With 2 H, 1 H lies under the surface, and no way there was calculated. So that state's energy isn't that of binding on top.", "r²SCAN+rVV10": 1.11, "HSE06-D3(BJ)": 0.98, "rev-vdW-DF2": 0.97, "RPBE": 0.81, "ωB97M-V": 1.07}, {"member": "3", "note": "[Hf with 2 H] + SiH₄ → [Hf with 3 H] + SiH₃F. With 2 H, a form with a ligand on a neighbouring atom may lie lower. With 2 H, 1 H lies under the surface, and no way there was calculated. So that state's energy isn't that of binding on top. With 3 H, a form with a ligand on a neighbouring atom may lie lower. With 3 H, 2 H lie under the surface, and no way there was calculated. So that state's energy isn't that of binding on top.", "r²SCAN+rVV10": 1.1, "HSE06-D3(BJ)": 0.97, "rev-vdW-DF2": 0.97, "RPBE": 0.82, "ωB97M-V": 1.06}, {"member": "4", "note": "[Hf with 3 H] + SiH₄ → [Hf with 4 H] + SiH₃F. With 3 H, a form with a ligand on a neighbouring atom may lie lower. With 3 H, 2 H lie under the surface, and no way there was calculated. So that state's energy isn't that of binding on top. With 4 H, a form with a ligand on a neighbouring atom may lie lower. With 4 H, 3 H lie under the surface, and no way there was calculated. So that state's energy isn't that of binding on top.", "r²SCAN+rVV10": 0.98, "HSE06-D3(BJ)": 0.9, "rev-vdW-DF2": 0.9, "RPBE": 0.91, "ωB97M-V": 0.99}], "agreement": {"margin": 0.03, "all methods but RPBE": {"on_each_member's_sign": {"agree": 4, "disagree": 0}, "on_each_pair's_order": {"agree": 3, "disagree": 1, "too_close_to_tell": 2}}, "all methods": {"on_each_member's_sign": {"agree": 4, "disagree": 0}, "on_each_pair's_order": {"agree": 1, "disagree": 3, "too_close_to_tell": 2}}, "HSE06-D3(BJ) against r²SCAN+rVV10": {"on_each_member's_sign": {"agree": 4, "disagree": 0}, "on_each_pair's_order": {"agree": 3, "disagree": 0, "too_close_to_tell": 3}, "mean_difference": -0.108, "mean_absolute_difference_as_percent_of_the_mean_size": 10.0, "mean_absolute_difference_in_changes_between_members_as_percent_of_their_mean_size": 41.3}, "rev-vdW-DF2 against r²SCAN+rVV10": {"on_each_member's_sign": {"agree": 4, "disagree": 0}, "on_each_pair's_order": {"agree": 3, "disagree": 0, "too_close_to_tell": 3}, "mean_difference": -0.1, "mean_absolute_difference_as_percent_of_the_mean_size": 9.3, "mean_absolute_difference_in_changes_between_members_as_percent_of_their_mean_size": 69.6}, "ωB97M-V against r²SCAN+rVV10": {"on_each_member's_sign": {"agree": 4, "disagree": 0}, "on_each_pair's_order": {"agree": 3, "disagree": 0, "too_close_to_tell": 3}, "mean_difference": -0.0425, "mean_absolute_difference_as_percent_of_the_mean_size": 4.4, "mean_absolute_difference_in_changes_between_members_as_percent_of_their_mean_size": 71.7}, "RPBE against r²SCAN+rVV10": {"on_each_member's_sign": {"agree": 4, "disagree": 0}, "on_each_pair's_order": {"agree": 1, "disagree": 2, "too_close_to_tell": 3}, "mean_difference": -0.182, "mean_absolute_difference_as_percent_of_the_mean_size": 16.9, "mean_absolute_difference_in_changes_between_members_as_percent_of_their_mean_size": 193.5}}}, {"quantity": "the energy of the whole removal from this site by that reagent, in eV", "methods_and_checks": ["A model of a step in thermal atomic layer etching. Materials and reagents are varied systematically, so this pair needn't be a known or workable etch. Each value is the energy of its equation's right side less the left, so a large positive one is a very unfavourable step. What isn't in square brackets is a gas. Each gas is the one written molecule, though some would condense or form dimers, as those of Al and Ga do strongly. Plane-wave PAW DFT, with no zero-point terms. Learned potentials proposed the structures, r²SCAN+rVV10 converged them, and any other method is a single point on those. RPBE has no dispersion term, so can put a state that dispersion binds, as it does a large adsorbed molecule, far too high. This sort missed our check against the temperatures at which chlorosilanes and TiCl₄ begin to etch fluoride powders, which tests only an order. Over 17 cases, the energy of an atom's whole removal from one flat face in r²SCAN+rVV10 put 28 of 38 like pairs (74%) in the measured order, where the mark was 75% and chance gives 50%. Those cases rest on seven slabs, and no other ligand or sort of surface was tested. With two or more ligands on the atom, one search alone can miss a far lower form. "], "members": [{"member": "1", "note": "[surface] + SiH₄ → [vacancy] + HfHF₃ + SiH₃F.", "r²SCAN+rVV10": 4.65, "HSE06-D3(BJ)": 4.18, "rev-vdW-DF2": 3.67, "RPBE": 1.82, "ωB97M-V": 4.58}, {"member": "2", "note": "[surface] + 2 SiH₄ → [vacancy] + HfH₂F₂ + 2 SiH₃F.", "r²SCAN+rVV10": 5.84, "HSE06-D3(BJ)": 5.33, "rev-vdW-DF2": 4.87, "RPBE": 3.02, "ωB97M-V": 5.67}, {"member": "3", "note": "[surface] + 3 SiH₄ → [vacancy] + HfH₃F + 3 SiH₃F.", "r²SCAN+rVV10": 7.17, "HSE06-D3(BJ)": 6.62, "rev-vdW-DF2": 6.21, "RPBE": 4.37, "ωB97M-V": 6.91}, {"member": "4", "note": "[surface] + 4 SiH₄ → [vacancy] + HfH₄ + 4 SiH₃F.", "r²SCAN+rVV10": 8.65, "HSE06-D3(BJ)": 8.04, "rev-vdW-DF2": 7.7, "RPBE": 5.85, "ωB97M-V": 8.28}], "agreement": {"margin": 0.03, "all methods but RPBE": {"on_each_member's_sign": {"agree": 4, "disagree": 0}, "on_each_pair's_order": {"agree": 6, "disagree": 0}}, "all methods": {"on_each_member's_sign": {"agree": 4, "disagree": 0}, "on_each_pair's_order": {"agree": 6, "disagree": 0}}, "HSE06-D3(BJ) against r²SCAN+rVV10": {"on_each_member's_sign": {"agree": 4, "disagree": 0}, "on_each_pair's_order": {"agree": 6, "disagree": 0}, "mean_difference": -0.535, "mean_absolute_difference_as_percent_of_the_mean_size": 8.1, "mean_absolute_difference_in_changes_between_members_as_percent_of_their_mean_size": 3.5}, "rev-vdW-DF2 against r²SCAN+rVV10": {"on_each_member's_sign": {"agree": 4, "disagree": 0}, "on_each_pair's_order": {"agree": 6, "disagree": 0}, "mean_difference": -0.965, "mean_absolute_difference_as_percent_of_the_mean_size": 14.7, "mean_absolute_difference_in_changes_between_members_as_percent_of_their_mean_size": 0.8}, "ωB97M-V against r²SCAN+rVV10": {"on_each_member's_sign": {"agree": 4, "disagree": 0}, "on_each_pair's_order": {"agree": 6, "disagree": 0}, "mean_difference": -0.218, "mean_absolute_difference_as_percent_of_the_mean_size": 3.3, "mean_absolute_difference_in_changes_between_members_as_percent_of_their_mean_size": 7.4}, "RPBE against r²SCAN+rVV10": {"on_each_member's_sign": {"agree": 4, "disagree": 0}, "on_each_pair's_order": {"agree": 6, "disagree": 0}, "mean_difference": -2.81, "mean_absolute_difference_as_percent_of_the_mean_size": 42.8, "mean_absolute_difference_in_changes_between_members_as_percent_of_their_mean_size": 0.8}}}]}